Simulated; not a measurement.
{"formula": "W4Ir5Ga", "space_group": "P4/mmm", "property": "plasma frequency and Fermi velocity", "method": {"name": "r²SCAN", "program": "The DFT code and BoltzTraP2 26.3.1", "known_error": "In our tests on 28 metals, its plasma frequencies missed the measured ones by 13% in the median and were mostly too high, most of all in the magnets Fe and FeSn, at 1.7 and 2.6 times the measured."}, "notes": ["BoltzTraP2 interpolated the bands from 380 irreducible k-points. The sums over the Fermi surface are at 300 K, without spin–orbit coupling. The plasma frequency is Drude's, unscreened. All electrons are taken to have one mean free path λ, which isn't calculated. Correlations that make electrons heavier are left out."], "values": {"plasma_frequency_eV": 6.19, "rms_fermi_velocity_1e5_m_per_s": 7.76, "resistivity_times_mean_free_path_1e-16_ohm_m2": 10.5, "lowest_plasma_frequency_eV": 4.74, "highest_plasma_frequency_eV": 6.8, "resistivity_times_mean_free_path_along_best_axis_1e-16_ohm_m2": 8.66, "resistivity_times_mean_free_path_along_worst_axis_1e-16_ohm_m2": 18.0}, "structure": {"cell": {"a": 2.782, "c": 18.961}, "sites": [["W", "2g", 0, 0, 0.1026], ["W", "2g", 0, 0, 0.3074], ["Ir", "1c", 0.5, 0.5, 0], ["Ir", "2h", 0.5, 0.5, 0.2049], ["Ir", "2h", 0.5, 0.5, 0.4067], ["Ga", "1b", 0, 0, 0.5]], "relaxed_in": "r²SCAN", "starting_structure": "a calculated one from the Alexandria database"}, "ground_state": {"method": "r²SCAN", "program": "dft", "energy_above_hull_meV_per_atom": 13, "magnetic_order": "none"}, "notes_on_the_results": {"notes": ["The plasma frequency is 6.80 eV in the ab plane and 4.74 along c, with a root mean square of 6.19. On their own k-mesh, these sums have 0.36 states per eV and atom at the Fermi level.", "The resistivity times λ is 8.66 × 10⁻¹⁶ Ω m² in the ab plane and 18.0 along c, with a harmonic mean of 10.5."]}, "run_times": {"this_property": ["r²SCAN single point with band energies (10 atoms, 392 k-points, bands at 77 k-points): 22 s on 4 vCPUs (AMD EPYC).", "r²SCAN single point with band energies, 4 runs (10 atoms, 392 k-points): from 13 s (bands at 165 k-points) to 17 s (bands at 320 k-points) on 16 vCPUs (AMD EPYC), summing to 59 s.", "BoltzTraP2, band interpolation and Boltzmann transport, 3 runs (10 atoms, 16 bands): from 18 s (77 irreducible k-points) to 24 s (380 irreducible k-points) on 4 vCPUs (AMD EPYC), summing to 64 s.", "Together these used 21 vCPU-minutes."]}}